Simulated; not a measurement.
{"formula": "LaCu2In", "space_group": "Fm-3m", "property": "surface energy and work function", "of": {"face": "(1 0 0)", "terminations": ["2 Cu, with LaIn at 1.71 Å beneath it as cut", "LaIn, with 2 Cu at 1.71 Å beneath it as cut"]}, "method": {"name": "r²SCAN on a slab", "program": "dft", "known_error": "In our r²SCAN tests, work functions were 0.2 eV too low on average and up to 0.7 (37 faces of 16 crystals), and five elements' mean surface energies within 21% of measurement; compounds' are untested."}, "notes": ["The surface stress is rough: in our test on one face of a metal, it went from 0.8 to 1.9 N/m with the mesh and the thickness.", "The cut breaks 17.0 Cu–In (2.97 Å), 17.0 La–Cu (2.97 Å), 8.5 Cu–Cu (3.43 Å) and 8.5 La–In (3.43 Å) bonds per nm², for the two new faces together.", "The slab's two sides differ, so its energy and stress are their means, and any pair of numbers is in the order of the terminations.", "The slab is bare and stoichiometric. A learned potential (PET-OMat) chose its cut and starting positions, from which r²SCAN relaxed it, with its middle held. A reconstruction may have been missed, and no other thickness was tried.", "The remaining notes are on the crystal's structure and ground state.", "A real form can lie above another if it is made at high pressure or temperature. DFT can also misrank two forms, as r²SCAN puts rutile above anatase, and hcp Co above bcc."], "structure": {"cell": {"a": 6.852}, "sites": [["La", "4a", 0, 0, 0], ["Cu", "8c", 0.25, 0.25, 0.25], ["In", "4b", 0.5, 0.5, 0.5]], "relaxed_in": "r²SCAN", "starting_structure": "a measured one from the Crystallography Open Database", "slab": {"atoms": 40, "thickness_A": 17.1, "surface_cell": {"a": 6.85, "b": 6.85, "gamma": 90.0}}}, "values": {"mean_surface_energy_J_per_m2": 0.98, "work_function_eV": [3.7, 3.21], "mean_tensile_surface_stress_averaged_over_directions_N_per_m": 1.7, "outer_atoms_move_out_from_slab_middle_A": [{"Cu": -0.13}, {"La": 0.07, "In": -0.17}]}, "ground_state": {"method": "r²SCAN", "program": "dft", "energy_above_hull_meV_per_atom": 68, "magnetic_order": "none"}, "notes_on_the_results": {"notes": ["Relaxing forms new Cu–Cu bonds of 2.50 Å in place of severed ones, and doubles the face's cell.", "Another cut of this face gives 1.02 J/m².", "The remaining notes are on the crystal's structure and ground state.", "Another structure of this formula, one from Alexandria in space group Pmma, lies 32 meV per atom below the crystal."]}, "run_times": {"this_property": ["The learned potential PET-OMat, first guess at the structure, which DFT may not use (4 atoms): 11 s on 4 vCPUs (Intel Xeon).", "The learned potential PET-OMat, screening and relaxations of candidate slabs, 3 runs (at most 112 atoms): from 40 s (1 face) to 2.5 min (8 faces) on 16 vCPUs, summing to 4.4 min.", "r²SCAN relaxation in a fixed cell, 2 runs (cell with vacuum): 67 s (16 atoms, 64 k-points, 5 steps) and 2.0 min (24 atoms, 48 k-points, 6 steps) on 4 vCPUs (Intel Xeon 6975P-C).", "r²SCAN relaxation in a fixed cell, 3 runs (cell with vacuum): from 2.1 min (32 atoms, 40 k-points, 5 steps) to 3.9 min (40 atoms, 32 k-points, 7 steps) on 16 vCPUs (AMD EPYC), summing to 8.2 min.", "r²SCAN single point, 4 runs: from 21 s (4 atoms, 2,448 k-points) to 2.8 min (24 atoms, 96 k-points, cell with vacuum) on 4 vCPUs (Intel Xeon), summing to 4.8 min.", "r²SCAN single point, 6 runs: from 14 s (16 atoms, 144 k-points, cell with vacuum) to 3.2 min (40 atoms, 72 k-points, cell with vacuum) on 16 vCPUs (AMD EPYC), summing to 9.1 min.", "Together these used 6.3 vCPU-hours.", "These runs were for 5 cuts of its faces together."]}}